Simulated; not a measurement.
{"formula": "Sc6Se2S", "space_group": "P2_1/c", "property": "surface energy and work function", "of": {"face": "(0 1 0)", "terminations": ["Sc, with S at 0.23 Å beneath it as cut", "Se, with Sc at 0.25 Å beneath it as cut"]}, "method": {"name": "r²SCAN on a slab", "program": "dft", "known_error": "In our r²SCAN tests, work functions were 0.2 eV too low on average and up to 0.7 (37 faces of 16 crystals), and five elements' mean surface energies within 21% of measurement; compounds' are untested."}, "notes": ["The surface stress is rough: in our test on one face of a metal, it went from 0.8 to 1.9 N/m with the mesh and the thickness.", "The slab's two sides differ, so its energy and stress are their means, and any pair of numbers is in the order of the terminations.", "The slab is bare and stoichiometric. A learned potential (PET-OMat) chose its cut and starting positions, from which r²SCAN relaxed it, with its middle held. A reconstruction may have been missed, and no other thickness was tried."], "structure": {"cell": {"a": 6.146, "b": 6.764, "c": 10.569, "beta": 121.1}, "sites": [["Sc", "4e", 0.0812, 0.0343, 0.258], ["Sc", "4e", 0.2122, 0.6656, 0.062], ["Sc", "4e", 0.4, 0.1978, 0.0529], ["Se", "4e", 0.3449, 0.1292, 0.7769], ["S", "2a", 0, 0, 0]], "relaxed_in": "r²SCAN", "starting_structure": "a calculated one from the Alexandria database", "slab": {"atoms": 36, "thickness_A": 13.5, "surface_cell": {"a": 6.15, "b": 9.08, "gamma": 94.3}}}, "values": {"mean_surface_energy_J_per_m2": 1.27, "work_function_eV": [3.06, 2.89], "mean_tensile_surface_stress_averaged_over_directions_N_per_m": 1.1, "outer_atoms_move_out_from_slab_middle_A": [{"Sc": -0.33}, {"Se": -0.04}]}, "ground_state": {"method": "r²SCAN", "program": "dft", "energy_above_hull_meV_per_atom": 64, "magnetic_order": "none"}, "notes_on_the_results": {"notes": ["The cut breaks 23.4 Sc–Sc (3.16 to 3.59 Å), 10.8 Sc–Se (2.69 to 2.81 Å) and 3.6 Sc–S (2.52 to 2.59 Å) bonds per nm², for the two new faces together.", "Another cut of this face gives 1.26 J/m², as the mean of its two sides.", "Another cut of this face gives 1.32 J/m²."]}, "run_times": {"this_property": ["The learned potential PET-OMat, first guess at the structure, which DFT may not use (18 atoms): 17 s on 4 vCPUs (AMD EPYC).", "The learned potential PET-OMat, screening and relaxations of candidate slabs, 3 runs (at most 112 atoms): from 49 s (1 face) to 8.7 min (15 faces) on 16 vCPUs, summing to 11 min.", "r²SCAN relaxation in a fixed cell (72 atoms, 12 k-points, cell with vacuum, 6 steps): 2.6 min on 16 vCPUs (AMD EPYC).", "r²SCAN single point, 3 runs: from 30 s (18 atoms, 600 k-points) to 2.0 min (72 atoms, 24 k-points, cell with vacuum) on 16 vCPUs (AMD EPYC), summing to 3.2 min.", "r²SCAN relaxation in a fixed cell, 5 runs (cell with vacuum): from 67 s (36 atoms, 24 k-points, 6 steps) to 5.1 min (72 atoms, 18 k-points, 6 steps) on 16 vCPUs (AMD EPYC), summing to 15 min.", "r²SCAN single point, 8 runs: from 40 s (18 atoms, 540 k-points) to 5.0 min (72 atoms, 30 k-points, cell with vacuum) on 16 vCPUs (AMD EPYC), summing to 17 min.", "Together these used 13 vCPU-hours.", "These runs were for 6 cuts of its faces together."]}}